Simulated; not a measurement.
{"formula": "LiRhTiO4", "space_group": "Imma", "property": "electric field gradients and quadrupole couplings", "method": {"name": "r²SCAN", "program": "dft", "known_error": "In our tests on 74 crystals, 83 quadrupole couplings of various elements lay typically 10% from the measured ones, and within 25% four times in five, though small ones can be far off."}, "notes": ["The gradients are for atoms at rest. Vzz is the tensor's principal value of largest size. A coupling is the size of eQVzz/h, for the isotope's tabulated quadrupole moment Q (Stone, IAEA, INDC(NDS)-0833, 2021). A site's number counts its element's sites in the structure's order.", "The remaining notes are on the crystal's structure and ground state.", "In our tests on compounds of Rh, Ir, Pd, Pt or Au with oxygen or a halogen, the gap in r²SCAN was typically 30 to 50% narrower than HSE06's, which may itself be too wide."], "structure": {"cell": {"a": 5.918, "b": 6.11, "c": 8.186}, "sites": [["Li", "4e", 0, 0.25, 0.6296], ["Rh", "4a", 0, 0, 0], ["Ti", "4c", 0.25, 0.25, 0.25], ["O", "8h", 0, 0.0346, 0.2504], ["O", "8i", 0.2295, 0.25, 0.0106]], "relaxed_in": "r²SCAN", "starting_structure": "a calculated one from the Materials Project"}, "values": {"sites": {"Li": {"Vzz_1e21_V_per_m2": 0.057, "asymmetry": 0.41, "isotope": "7Li", "quadrupole_coupling_size_MHz": 0.055, "highest_NQR_line_MHz": 0.028}, "Rh": {"Vzz_1e21_V_per_m2": -3.28, "asymmetry": 0.8}, "Ti": {"Vzz_1e21_V_per_m2": 1.82, "asymmetry": 0.52, "Vzz_axis": "along b", "isotope": "49Ti", "quadrupole_coupling_size_MHz": 10.9, "highest_NQR_line_MHz": 2.27}, "O1": {"Vzz_1e21_V_per_m2": 6.13, "asymmetry": 0.03, "isotope": "17O", "quadrupole_coupling_size_MHz": 3.8, "highest_NQR_line_MHz": 1.14}, "O2": {"Vzz_1e21_V_per_m2": -7.63, "asymmetry": 0.44, "isotope": "17O", "quadrupole_coupling_size_MHz": 4.72, "highest_NQR_line_MHz": 1.37}}}, "ground_state": {"method": "r²SCAN", "program": "dft", "energy_above_hull_meV_per_atom": 0, "magnetic_order": "none"}, "run_times": {"this_property": ["r²SCAN single point with electric field gradients (14 atoms, 288 k-points): 20 s on 4 vCPUs (Intel Xeon)."]}}